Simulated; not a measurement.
{"formula": "Sr3CuFe2O8", "space_group": "Pmmm", "property": "surface energy and work function", "of": {"face": "(1 0 0)", "terminations": ["Sr3O2, with CuFe2O6 at 1.88 Å beneath it as cut", "CuFe2O6, with Sr3O2 at 1.88 Å beneath it as cut"]}, "method": {"name": "r²SCAN on a slab", "program": "dft", "known_error": "In our r²SCAN tests on four faces of Fe and Ni, work functions were 0.25 to 1.0 eV too low, and Fe's mean surface energy matched measurement; other magnets' are untested."}, "notes": ["The slab was started in the crystal's magnetic order, and no other was tried at the face.", "The surface stress is rough: in our test on one face of a metal, it went from 0.8 to 1.9 N/m with the mesh and the thickness.", "The moments are sizes, for each element's outermost atoms, however deep those lie. Each is within a sphere whose radius is about 0.4 of its atom's shortest bond, so a change in that bond at the face changes the value by that alone.", "The cut breaks 26.9 Sr–O (2.64 to 2.74 Å) and 4.5 Fe–O (1.88 Å) bonds per nm², for the two new faces together.", "The slab's two sides differ, so its energy and stress are their means, and any pair of numbers is in the order of the terminations.", "The slab's atoms weren't shaken in DFT, so any distortion that orders the orbitals at the face may have been missed. In our tests with a U on six faces whose ions have a choice of orbitals, shaking lowered two surface energies, by 12 and 23%.", "The slab is bare and stoichiometric. A learned potential (PET-OMat) chose its cut and starting positions, from which r²SCAN relaxed it, with its middle held. A reconstruction may have been missed, and no other thickness was tried.", "The remaining notes are on the crystal's structure and ground state.", "r²SCAN binds monovalent Cu in oxides too weakly against divalent Cu and the metal, by about 0.1 eV for each Cu atom in our test against measurement. So it makes Cu₂O unstable against CuO and Cu, though the real one is stable.", "Without a U, r²SCAN can turn an insulating oxide or halide with moments into a metal.", "r²SCAN can give a metal moments that are too large, or that the real one lacks, and can choose the wrong order."], "caution": "Some of these results are doubtful; see the notes after them.", "values": {"mean_surface_energy_J_per_m2": 1.39, "work_function_eV": [2.1, 6.13], "mean_tensile_surface_stress_averaged_over_directions_N_per_m": 2.4, "outer_atoms_move_out_from_slab_middle_A": [{"O": 0.19, "Sr": -0.08}, {"Cu": 0.01, "Fe": 0.01, "O": {"least": -0.38, "greatest": 0.07}}], "moment_within_spheres_of_topmost_atoms_μB": [{"Fe": 3.42}, {"Fe": 3.27}], "their_moment_within_spheres_in_the_crystal_μB": [{"Fe": 3.19}, {"Fe": 3.19}]}, "structure": {"cell": {"a": 3.755, "b": 3.868, "c": 11.53}, "sites": [["Sr", "1a", 0, 0, 0], ["Sr", "2q", 0, 0, 0.3271], ["Cu", "1h", 0.5, 0.5, 0.5], ["Fe", "2t", 0.5, 0.5, 0.168], ["O", "1d", 0.5, 0, 0.5], ["O", "1f", 0.5, 0.5, 0], ["O", "2r", 0, 0.5, 0.1689], ["O", "2s", 0.5, 0, 0.1663], ["O", "2t", 0.5, 0.5, 0.3374]], "relaxed_in": "r²SCAN", "starting_structure": "a calculated one, made by putting other elements into a structure from the Materials Project or the Crystallography Open Database and relaxing it with the learned potential PET-OMat", "slab": {"atoms": 84, "thickness_A": 11.3, "surface_cell": {"a": 3.87, "b": 23.06, "gamma": 90.0}}}, "ground_state": {"method": "r²SCAN", "program": "dft", "energy_above_hull_meV_per_atom": 14, "magnetic_order": "antiferromagnetic"}, "notes_on_the_results": {"notes": ["Relaxing moves O atoms by up to 1.0 Å, so the values are of a face that has rearranged, and may no longer end as it was cut.", "In r²SCAN+U (U = 2.5 eV on Fe) the crystal is a metal. Here it's relaxed and cut without the U, which our slabs keep only for closed shells, or for magnets with a clear gap. The slab's d or f electrons may still have settled in other orbitals than the crystal's, which isn't checked directly.", "The remaining notes are on the crystal's structure and ground state.", "The crystal's relaxation began in space group Pmm2 with 14 atoms in the primitive cell, and ended within 0.03 Å of the higher symmetry of space group Pmmm."]}, "run_times": {"this_property": ["The learned potential PET-OMat, first guess at the structure, which DFT may not use (28 atoms): 9 s on 4 vCPUs (AMD EPYC).", "The learned potential PET-OMat, screening and relaxations of candidate slabs, 4 runs: from 51 s (at most 96 atoms, 1 face) to 4.8 min (at most 151 atoms, 7 faces) on 16 vCPUs (Intel Xeon), summing to 8.8 min.", "r²SCAN relaxation in a fixed cell, 4 runs (spin-polarised, cell with vacuum): from 83 s (28 atoms, 100 k-points, 6 steps) to 7.3 min (84 atoms, 20 k-points, 8 steps) on 16 vCPUs (AMD EPYC), summing to 18 min.", "r²SCAN single point, 8 runs (spin-polarised): from 90 s (28 atoms, 630 k-points) to 5.4 min (84 atoms, 45 k-points, cell with vacuum) on 16 vCPUs, summing to 24 min.", "Together these used 13 vCPU-hours.", "These runs were for 4 cuts of its faces together."]}}